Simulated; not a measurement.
{"formula": "Pb2Mn3O8", "space_group": "C2/m", "property": "a calculation that gave no result", "of": {"calculation": "magnetocrystalline anisotropy", "settings": {"functional": "r2SCAN", "self-consistent": false}}, "method": {"name": "magnetocrystalline anisotropy, for the crystal as relaxed in r²SCAN+U+rVV10 (U = 1.7 eV on Mn)", "program": "dft"}, "notes": ["The remaining notes are on the crystal's structure and ground state.", "In our tests on oxides, the gap in r²SCAN with a U missed measured ones by 0.5 eV on average, and was about as often too wide as too narrow.", "r²SCAN+U+rVV10 can choose the wrong magnetic order, or give one to a crystal that really has none."], "structure": {"cell": {"a": 12.397, "b": 5.797, "c": 4.986, "beta": 109.56}, "sites": [["Pb", "4i", 0.3003, 0, 0.8361], ["Mn", "2a", 0, 0, 0], ["Mn", "4h", 0, 0.2537, 0.5], ["O", "4i", 0.0842, 0, 0.3987], ["O", "4i", 0.4071, 0, 0.5381], ["O", "8j", 0.0861, 0.2269, 0.89]], "relaxed_in": "r²SCAN+U+rVV10 (U = 1.7 eV on Mn)", "starting_structure": "a calculated one, made by putting other elements into a structure from the Materials Project or the Crystallography Open Database and relaxing it with the learned potential PET-OMat"}, "ground_state": {"method": "r²SCAN+U+rVV10", "program": "dft", "energy_above_hull_meV_per_atom": 0, "magnetic_order": "ferromagnetic"}, "notes_on_the_results": {"notes": ["The anisotropy is not settled, since the spins' response to spin–orbit coupling comes out unstable. An unstable response may be the method's fault, or the calculated collinear order may be no minimum."]}, "run_times": {"this_calculation": ["r²SCAN single point with force-theorem magnetic anisotropy, stopped by an error, 3 runs (13 atoms, 60 k-points, spin-polarised): 15 to 38 s each on 16 vCPUs, summing to 69 s."]}}